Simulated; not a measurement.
{"formula": "BaLaInO4", "space_group": "Pca2_1", "property": "electric field gradients and quadrupole couplings", "method": {"name": "r²SCAN", "program": "dft", "known_error": "In our tests on 74 crystals, 83 quadrupole couplings of various elements lay typically 10% from the measured ones, and within 25% four times in five, though small ones can be far off."}, "notes": ["The gradients are for atoms at rest. Vzz is the tensor's principal value of largest size. A coupling is the size of eQVzz/h, for the isotope's tabulated quadrupole moment Q (Stone, IAEA, INDC(NDS)-0833, 2021). A site's number counts its element's sites in the structure's order.", "Spin–orbit coupling is left out, which can move the gradients at and beside In. In our tests it moved some heavy elements' by next to nothing, and Bi's in Bi₂Se₃ by over half.", "The remaining notes are on the crystal's structure and ground state.", "The gap in r²SCAN is typically 20 to 30% too narrow, by our tests."], "caution": "Some of these results are doubtful; see the notes after them.", "structure": {"cell": {"a": 13.064, "b": 5.972, "c": 5.887}, "sites": [["Ba", "4a", 0.1461, 0.2316, 0], ["La", "4a", 0.1442, 0.6944, 0.4846], ["In", "4a", -0.0015, 0.2435, 0.4948], ["O", "4a", 0.0128, 0.4742, 0.7697], ["O", "4a", 0.0305, 0.9531, 0.6971], ["O", "4a", 0.164, 0.3048, 0.4589], ["O", "4a", 0.1759, 0.7519, 0.0818]], "relaxed_in": "r²SCAN", "starting_structure": "a calculated one from the Materials Project"}, "values": {"sites": {"Ba": {"Vzz_1e21_V_per_m2": -12.9, "asymmetry": 0.44, "isotope": "137Ba", "quadrupole_coupling_size_MHz": 73.7, "highest_NQR_line_MHz": 38.0}, "La": {"Vzz_1e21_V_per_m2": 14.0, "asymmetry": 0.8, "isotope": "139La", "quadrupole_coupling_size_MHz": 69.9, "highest_NQR_line_MHz": 14.0}, "In": {"Vzz_1e21_V_per_m2": 6.35, "asymmetry": 0.23, "Vzz_axis": "towards a neighbouring O", "isotope": "115In", "quadrupole_coupling_size_MHz": 118, "highest_NQR_line_MHz": 19.7}, "O1": {"Vzz_1e21_V_per_m2": 6.06, "asymmetry": 0.42, "isotope": "17O", "quadrupole_coupling_size_MHz": 3.75, "highest_NQR_line_MHz": 1.09}, "O2": {"Vzz_1e21_V_per_m2": 6.41, "asymmetry": 0.43, "isotope": "17O", "quadrupole_coupling_size_MHz": 3.97, "highest_NQR_line_MHz": 1.15}, "O3": {"Vzz_1e21_V_per_m2": 2.58, "asymmetry": 0.35, "isotope": "17O", "quadrupole_coupling_size_MHz": 1.6, "highest_NQR_line_MHz": 0.468}, "O4": {"Vzz_1e21_V_per_m2": 2.5, "asymmetry": 0.5, "isotope": "17O", "quadrupole_coupling_size_MHz": 1.55, "highest_NQR_line_MHz": 0.445}}}, "ground_state": {"method": "r²SCAN", "program": "dft", "energy_above_hull_meV_per_atom": 35, "magnetic_order": "none"}, "notes_on_the_results": {"notes": ["By Löwdin's projections, In's p orbital along the axis of Vzz holds 0.43 electrons, and the two across it 0.43 each on average. These counts move charge from anions to cations, so they compare only between sites with like neighbours, and to about 0.03 electron. In our tests an imbalance of under 0.2 electron followed the gradient poorly.", "Where the asymmetry is near 1, Vzz's sign and axis say little.", "The remaining notes are on the crystal's structure and ground state.", "The crystal lies 35 meV per atom above another structure of this formula, one built by analogy with a form of BaNdInO₄, in space group P2_1/c."]}, "run_times": {"this_property": ["r²SCAN single point with electric field gradients (28 atoms, 100 k-points): 13 s on 16 vCPUs (AMD EPYC).", "r²SCAN single point (28 atoms, 100 k-points): 30 s on 16 vCPUs (AMD EPYC).", "Together these used 11 vCPU-minutes."]}}